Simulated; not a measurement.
{"formula": "LaCuIn", "space_group": "P-62m", "property": "surface energy and work function", "of": {"face": "(1 1 -2 1)", "terminations": ["CuIn, with La at 0.49 Å beneath it as cut", "2 Cu, with 2 La at 0.23 Å beneath it as cut"]}, "method": {"name": "r²SCAN on a slab", "program": "dft", "known_error": "In our r²SCAN tests, work functions were 0.2 eV too low on average and up to 0.7 (37 faces of 16 crystals), and five elements' mean surface energies within 21% of measurement; compounds' are untested."}, "notes": ["The surface stress is rough: in our test on one face of a metal, it went from 0.8 to 1.9 N/m with the mesh and the thickness.", "The cut breaks 12.0 La–In (3.35 to 3.48 Å), 9.4 La–Cu (3.11 to 3.17 Å), 6.7 Cu–In (2.80 to 2.94 Å), 5.3 La–La (3.94 Å) and 2.7 In–In (3.15 Å) bonds per nm², for the two new faces together.", "The slab's two sides differ, so its energy and stress are their means, and any pair of numbers is in the order of the terminations.", "The slab is bare and stoichiometric. A learned potential (PET-OMat) chose its cut and starting positions, from which r²SCAN relaxed it, with its middle held. A reconstruction may have been missed, and no other thickness was tried."], "values": {"mean_surface_energy_J_per_m2": 0.98, "work_function_eV": [3.74, 3.07], "mean_tensile_surface_stress_averaged_over_directions_N_per_m": 1.2, "outer_atoms_move_out_from_slab_middle_A": [{"In": -0.09, "Cu": -0.19}, {"Cu": -0.29}]}, "structure": {"cell": {"a": 7.578, "c": 4.257}, "sites": [["La", "3f", 0.4182, 0, 0], ["Cu", "1a", 0, 0, 0], ["Cu", "2d", "1/3", "2/3", 0.5], ["In", "3g", 0.7598, 0, 0.5]], "relaxed_in": "r²SCAN", "starting_structure": "a calculated one from the Open Quantum Materials Database", "slab": {"atoms": 36, "thickness_A": 11.3, "surface_cell": {"a": 8.69, "b": 8.69, "gamma": 98.1}}}, "ground_state": {"method": "r²SCAN", "program": "dft", "energy_above_hull_meV_per_atom": 2, "magnetic_order": "none"}, "notes_on_the_results": {"notes": ["Another cut of this face gives 1.03 J/m², as the mean of its two sides."]}, "run_times": {"this_property": ["The learned potential PET-OMat, first guess at the structure, which DFT may not use (9 atoms): 10 s on 4 vCPUs (Intel Xeon).", "The learned potential PET-OMat, screening and relaxations of candidate slabs, 3 runs (at most 112 atoms): from 22 s (1 face) to 2.1 min (11 faces) on 16 vCPUs (Intel Xeon), summing to 3.0 min.", "r²SCAN relaxation in a fixed cell, 4 runs (cell with vacuum): from 35 s (27 atoms, 25 k-points, 5 steps) to 8.8 min (72 atoms, 15 k-points, 5 steps) on 16 vCPUs (AMD EPYC), summing to 12 min.", "r²SCAN single point, 5 runs: from 36 s (27 atoms, 64 k-points, cell with vacuum) to 7.8 min (72 atoms, 28 k-points, cell with vacuum) on 16 vCPUs (AMD EPYC), summing to 14 min.", "r²SCAN single point, 3 runs (9 atoms): from 48 s (1,024 k-points) to 2.6 min (1,127 k-points) on 4 vCPUs (AMD EPYC), summing to 5.7 min.", "Together these used 8.1 vCPU-hours.", "These runs were for 4 cuts of its faces together."]}}